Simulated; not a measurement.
{"material": "amorphous Al₅₅Hf₄₅ oxynitride with 24% N", "family": "amorphous high-κ oxides", "design": {"base": "Al", "second": "Hf", "second_percent": 45, "third": null, "third_percent": 0, "fourth": null, "fourth_percent": 0, "nitrogen": 24}, "nominal_atomic_percent": {"Al": 21.65, "Hf": 17.72, "N": 14.55, "O": 46.08}, "method": "One cell of this glass, which learned potentials quenched from the melt and DFT then relaxed. One cell's values scatter about the glass's. Springs kept the hot anions from pairing. So fast a quench leaves more disorder than a real glass has, and the composition may really crystallise or unmix. VASP then calculated the cells in r²SCAN+rVV10 at one k-point, without spin. A cell counts as relaxed if no force is over 0.15 eV/Å. A learned potential proposes how the ions follow a strain or a field, and directions in which it slides are pinned. That can leave one cell's modulus a fifth too high. The moduli are Voigt's averages, an upper bound. Neighbours are counted within 1.32 times the cation's usual distance to its three nearest anions, and their means are over the cations. The mean bond length averages each kind of bond's median. The formation energy is from the elements' crystals and molecules, whose runs had their own cutoff and k-meshes, with no correction. The electrons' responses are plain r²SCAN's. The spectrum is of independent electrons on a finer mesh, with the empty bands raised by HSE06's shift. Tauc's line is fitted where α is 30,000 to 200,000 per cm, and no gap is given where it ends well below the cells' lowest transitions. The index is at 633 nm, from ε∞ in a finite field, with that spectrum's dispersion.", "check_against_measurements": {"summary": "Against measurements on dense films and bulk glasses of oxides and oxynitrides, this method's mean error, and its root-mean-square error in a change, were: density 1% low and 5% (45 cases); Young's modulus 18% low and 21% (29 cases); index 1% high and 3% (34 cases); dielectric constant κ 3% low and 37% (76 cases); Tauc gap 13% low and 23% (31 cases, and 1 with no value). Over amorphous materials of all sorts, they were 1% high and 2% for 50 bond lengths, and 1% high and 13% for 53 coordination numbers. No formation energy or thermal conductivity was compared.", "properties": {"density": {"bar": "met", "least_change_taken_as_resolved": "12%"}, "Young's modulus": {"bar": "missed, with an error in a change of 21% (23% among films), against a bar of 11% and 64% for predicting no change", "least_change_taken_as_resolved": "26%"}, "refractive index": {"bar": "missed, with an error in a change of 4.1% among films, against a bar of 3.5% and 19% for predicting no change", "least_change_taken_as_resolved": "7%"}, "dielectric constant κ": {"bar": "missed, with an error in a change of 37% (45% among films), against a bar of 15% and 90% for predicting no change", "least_change_taken_as_resolved": "57%"}, "Tauc gap": {"bar": "missed, with an error in a change of 23%, against a bar of 9% and 39% for predicting no change", "least_change_taken_as_resolved": "26%"}, "mean bond length": {"bar": "missed, with an error in a change of 2.7% among films, against a bar of 2% and 22% for predicting no change", "least_change_taken_as_resolved": "4%"}, "mean coordination number": {"bar": "missed, with an error in a change of 13% (15% among films), against a bar of 10% and 69% for predicting no change", "least_change_taken_as_resolved": "17%"}}}, "atoms_in_the_cell": {"Al": 21, "Hf": 18, "N": 15, "O": 45}, "density_g_per_cm3": 6.728, "youngs_modulus_gpa": 175.004, "mean_coordination": 5.026, "mean_bond_length_angstrom": 1.992, "formation_energy_ev_per_atom": -2.911, "bulk_modulus_gpa": 144.064, "shear_modulus_gpa": 67.437, "failures": [], "structure_from_the_learned_potential": {"cubic_cell_side_angstrom": 10.526, "positions_angstrom": {"Al": [[6.734, 9.561, 9.435], [6.125, 6.904, 7.973], [4.533, 1.257, 5.463], [9.606, 9.708, 9.632], [2.424, 3.131, 7.289], [1.539, 7.753, 9.577], [4.157, 6.278, 10.439], [8.455, 8.808, 6.925], [8.248, 7.182, 10.017], [3.363, 6.969, 7.198], [1.692, 2.322, 5.092], [1.644, 10.398, 0.194], [5.354, 9.611, 6.838], [7.327, 4.187, 9.359], [1.818, 5.26, 1.815], [10.354, 5.227, 10.265], [6.818, 7.595, 2.093], [0.883, 5.486, 7.519], [6.677, 9.458, 4.116], [4.443, 2.089, 2.45], [2.863, 7.464, 3.71]], "Hf": [[7.288, 2.863, 4.041], [7.616, 0.691, 1.675], [7.139, 6.087, 5.07], [5.529, 4.596, 1.907], [3.252, 4.836, 4.898], [2.308, 10.188, 3.564], [2.179, 3.021, 0.153], [10.4, 1.974, 2.269], [7.121, 1.612, 7.3], [4.421, 8.901, 1.208], [4.4, 1.176, 9.273], [0.994, 8.029, 5.581], [10.08, 2.395, 8.094], [9.501, 0.248, 4.812], [1.503, 10.404, 7.385], [4.85, 4.234, 7.615], [9.824, 4.652, 5.122], [10.151, 8.446, 1.943]], "N": [[5.268, 10.177, 10.3], [6.225, 2.361, 2.289], [1.121, 8.33, 3.535], [1.208, 1.852, 6.869], [5.271, 6.833, 1.32], [5.698, 2.549, 8.429], [9.577, 10.367, 2.445], [2.867, 6.939, 5.426], [10.292, 9.505, 6.426], [0.883, 1.129, 3.99], [8.426, 7.598, 1.255], [0.503, 8.959, 0.053], [3.467, 2.809, 5.791], [2.629, 4.986, 7.157], [7.0, 10.059, 7.655]], "O": [[8.089, 10.258, 10.362], [6.647, 7.729, 9.444], [3.145, 2.937, 8.865], [6.134, 4.381, 0.081], [8.223, 2.774, 8.712], [9.332, 3.072, 3.764], [6.623, 5.162, 8.045], [7.406, 7.293, 6.736], [7.647, 0.784, 3.837], [3.068, 4.945, 0.505], [0.421, 3.632, 9.655], [10.28, 4.172, 7.14], [10.378, 0.463, 8.735], [8.98, 6.213, 4.312], [1.286, 4.026, 4.702], [4.864, 7.996, 7.235], [2.737, 10.08, 1.505], [2.351, 9.814, 5.612], [7.899, 4.219, 5.618], [1.233, 3.602, 1.886], [3.892, 8.73, 3.195], [9.024, 8.297, 8.726], [2.501, 0.174, 9.214], [0.733, 6.234, 9.112], [6.131, 2.124, 5.601], [4.423, 6.093, 8.671], [2.793, 5.889, 3.055], [0.434, 6.085, 1.175], [1.014, 1.418, 0.648], [4.274, 0.463, 7.225], [6.787, 4.853, 3.353], [3.085, 7.715, 10.49], [3.812, 2.008, 0.751], [5.419, 10.089, 5.167], [6.366, 9.456, 2.259], [5.159, 5.196, 5.809], [8.654, 5.425, 9.831], [4.043, 3.741, 3.057], [8.787, 2.193, 1.185], [0.129, 6.38, 6.223], [6.555, 7.607, 3.864], [8.142, 9.273, 5.146], [3.844, 1.05, 3.735], [2.042, 8.105, 7.864], [8.966, 1.602, 6.355]]}}, "structure_relaxed_by_dft": {"cubic_cell_side_angstrom": 10.514, "positions_angstrom": {"Al": [[6.724, 9.539, 9.429], [6.107, 6.869, 7.955], [4.525, 1.262, 5.476], [9.599, 9.688, 9.61], [2.388, 3.16, 7.293], [1.535, 7.737, 9.579], [4.172, 6.266, 10.419], [8.441, 8.793, 6.91], [8.238, 7.165, 9.991], [3.357, 6.946, 7.197], [1.724, 2.313, 5.082], [1.636, 10.396, 0.192], [5.324, 9.591, 6.826], [7.314, 4.176, 9.336], [1.822, 5.277, 1.819], [10.336, 5.212, 10.255], [6.81, 7.59, 2.095], [0.887, 5.493, 7.511], [6.672, 9.475, 4.109], [4.434, 2.082, 2.457], [2.874, 7.47, 3.717]], "Hf": [[7.28, 2.859, 4.04], [7.608, 0.689, 1.657], [7.132, 6.076, 5.06], [5.506, 4.591, 1.897], [3.251, 4.848, 4.889], [2.302, 10.182, 3.552], [2.186, 3.035, 0.159], [10.393, 1.997, 2.263], [7.113, 1.607, 7.291], [4.408, 8.886, 1.212], [4.391, 1.172, 9.282], [0.975, 8.018, 5.571], [10.077, 2.377, 8.096], [9.49, 0.264, 4.81], [1.543, 10.387, 7.377], [4.828, 4.194, 7.568], [9.827, 4.63, 5.124], [10.137, 8.425, 1.94]], "N": [[5.269, 10.163, 10.304], [6.215, 2.353, 2.287], [1.132, 8.318, 3.52], [1.222, 1.835, 6.856], [5.265, 6.819, 1.331], [5.686, 2.529, 8.418], [9.551, 10.358, 2.451], [2.851, 6.929, 5.423], [10.27, 9.503, 6.403], [0.884, 1.127, 3.983], [8.412, 7.594, 1.241], [0.498, 8.951, 0.057], [3.483, 2.83, 5.83], [2.636, 5.002, 7.158], [6.972, 10.047, 7.649]], "O": [[8.089, 10.254, 10.334], [6.64, 7.712, 9.42], [3.137, 2.94, 8.86], [6.121, 4.38, 0.07], [8.214, 2.773, 8.686], [9.322, 3.048, 3.77], [6.605, 5.129, 8.015], [7.401, 7.274, 6.728], [7.619, 0.777, 3.838], [3.081, 4.942, 0.519], [0.418, 3.616, 9.651], [10.326, 4.14, 7.127], [10.393, 0.45, 8.726], [8.99, 6.196, 4.295], [1.299, 4.014, 4.69], [4.86, 7.967, 7.208], [2.728, 10.066, 1.501], [2.342, 9.777, 5.591], [7.903, 4.212, 5.619], [1.212, 3.63, 1.881], [3.901, 8.735, 3.201], [9.014, 8.281, 8.709], [2.506, 0.173, 9.212], [0.722, 6.225, 9.105], [6.115, 2.146, 5.603], [4.425, 6.079, 8.659], [2.811, 5.901, 3.049], [0.446, 6.106, 1.158], [1.027, 1.428, 0.658], [4.225, 0.44, 7.222], [6.76, 4.842, 3.354], [3.086, 7.696, 10.483], [3.807, 2.0, 0.757], [5.413, 10.101, 5.167], [6.357, 9.45, 2.255], [5.161, 5.219, 5.78], [8.638, 5.41, 9.814], [4.026, 3.732, 3.063], [8.775, 2.202, 1.179], [0.114, 6.371, 6.225], [6.567, 7.61, 3.864], [8.127, 9.271, 5.145], [3.817, 1.07, 3.762], [2.035, 8.1, 7.861], [8.954, 1.609, 6.354]]}}, "run_times": ["melt and quench on the learned potential PET-MAD-S 1.6 (with VASP's single points, to correct its pressure), 6 runs (97 to 104 atoms): 5,265 to 9,184 s each on 4 vCPUs (AMD EPYC).", "r²SCAN+rVV10 relaxation in VASP, 6 runs (97 to 104 atoms): 260 to 743 s each on 16 vCPUs (AMD EPYC, Intel Xeon).", "r²SCAN response to a field in VASP, 4 runs (97 to 104 atoms): 1,126 to 1,671 s each on 16 vCPUs (AMD EPYC).", "r²SCAN+rVV10 force constants in VASP, 4 runs (97 to 104 atoms): 558 to 702 s each on 16 vCPUs (AMD EPYC, Intel Xeon).", "r²SCAN+rVV10 elastic constants in VASP, 6 runs (97 to 104 atoms): 669 to 2,285 s each on 16 vCPUs (AMD EPYC, Intel Xeon).", "HSE06 levels in VASP, 4 runs (97 to 104 atoms): 157 to 219 s each on 16 vCPUs (AMD EPYC).", "r²SCAN optical spectrum in VASP, 4 runs (97 to 104 atoms): 465 to 755 s each on 16 vCPUs (AMD EPYC, Intel Xeon)."]}